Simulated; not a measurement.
{"formula": "KTlCdGeTe4", "space_group": "I222", "property": "orbital make-up of the electronic states", "method": {"name": "r²SCAN+rVV10, with Löwdin's projections of the states", "program": "our DFT code", "known_error": "In our tests on 61 crystals, our DFT code and VASP agreed within 0.05 eV on a centre and 1 point on a share nine times in ten, but another choice of orbitals often changes a share by 10 to 60% of itself, and typically moves a centre by 0.1 eV, or by 0.3 for an early metal's d and 0.7 for a metal's p."}, "notes": ["Our DFT code projects the states on free atoms' orbitals, made orthogonal by Löwdin's method, and our own script averages over energy, so counts and shares are approximate.", "A shell's centre is the mean energy of the middle 80% of its filled states, over all its element's atoms, and its marks are the means around their 10% and 90% points. Its count includes its share of the bonds, so a formally empty shell has one too.", "In our tests against measurement (in arXiv:1505.05245 and arXiv:2007.11150), r²SCAN put the d states of Zn and Cd 1.6 to 3.2 eV too high.", "Energies are from the valence-band top, and states are counted down to −17 eV. A shell may have gaps between its marks, so its centre is a mean and needn't be a level. Weight in a distant band can pull a mark far out, and the centre too.", "The shares of the highest filled and the lowest empty state are means over any states that are degenerate with them. Those within 0.3 eV can differ, since a flatter band nearby can outweigh that state.", "The rest of the states lies in shells that aren't named, such as most elements' outer s, or in no orbital, as between the atoms. Most metals' empty p shells aren't projected on, so their neighbours' counts and shares take in part of that weight.", "These states are calculated without spin–orbit coupling, which would split Te 5p and Tl 6p.", "The remaining notes are on the crystal's structure and ground state.", "Without spin–orbit coupling, a narrow gap in r²SCAN+rVV10 of a compound of Sb, Te, Hg or Tl can be too wide as well as too narrow.", "With spin–orbit coupling a gap in r²SCAN+rVV10 is usually too narrow, so it needn't be nearer the real one than the gap without."], "values": {"filled_shells": {"K 3p": {"electrons_per_atom": 6.0, "centre_eV": -13.67, "lower_mark_eV": -13.7, "upper_mark_eV": -13.6}, "Tl 6s": {"electrons_per_atom": 1.9, "centre_eV": -4.65, "lower_mark_eV": -5.8, "upper_mark_eV": -0.8}, "Tl 6p": {"electrons_per_atom": 1.2, "centre_eV": null, "lower_mark_eV": null, "upper_mark_eV": -0.9}, "Cd 4d": {"electrons_per_atom": 10.0, "centre_eV": -8.17, "lower_mark_eV": -8.4, "upper_mark_eV": -8.1}, "Ge 4s": {"electrons_per_atom": 1.4, "centre_eV": -8.82, "lower_mark_eV": -12.0, "upper_mark_eV": -6.4}, "Ge 4p": {"electrons_per_atom": 2.5, "centre_eV": null, "lower_mark_eV": null, "upper_mark_eV": -1.8}, "Te 5s": {"electrons_per_atom": 1.8, "centre_eV": -10.33, "lower_mark_eV": -11.8, "upper_mark_eV": -6.2}, "Te 5p": {"electrons_per_atom": 4.5, "centre_eV": -1.71, "lower_mark_eV": -4.5, "upper_mark_eV": -0.4}}, "shares_within_0.3_eV_of_the_valence_band_top_percent": {"Te 5p": 90, "Tl 6s": 4, "Tl 6p": 1, "Cd 4d": 1, "Ge 4p": 1, "the rest": 2}, "shares_within_0.3_eV_of_the_conduction_band_bottom_percent": {"Te 5p": 56, "Ge 4s": 22, "Tl 6p": 6, "Tl 6s": 2, "Ge 4p": 2, "Te 5s": 1, "the rest": 11}, "shares_of_the_highest_filled_state_percent": {"Te 5p": 92, "Tl 6s": 4, "Tl 6p": 1, "Cd 4d": 1, "Ge 4p": 1, "the rest": 2}, "shares_of_the_lowest_empty_state_percent": {"Te 5p": 55, "Ge 4s": 24, "Tl 6p": 6, "Tl 6s": 3, "Te 5s": 1, "the rest": 11}}, "structure": {"cell": {"a": 7.155, "b": 8.375, "c": 8.515}, "sites": [["K", "2a", 0, 0, 0], ["Tl", "2b", 0.5, 0, 0], ["Cd", "2d", 0, 0.5, 0], ["Ge", "2c", 0, 0, 0.5], ["Te", "8k", 0.2248, 0.1738, 0.3271]], "relaxed_in": "r²SCAN+rVV10", "starting_structure": "a calculated one from the Open Quantum Materials Database"}, "ground_state": {"method": "r²SCAN+rVV10", "program": "our DFT code", "energy_above_hull_meV_per_atom": 0, "magnetic_order": "none"}, "notes_on_the_results": {"notes": ["Part of Tl 6p lies far down, among the s bands, which pull its lower mark down to −11.0 eV, and can pull its centre too, which comes out at −3.30 eV, so neither is given as a value.", "Part of Ge 4p lies far down, among the s bands, which pull its lower mark down to −10.6 eV, and can pull its centre too, which comes out at −4.31 eV, so neither is given as a value.", "The highest energy at which K 3p holds most of the states is −13.59 eV, and the next band begins 1.35 eV above that."]}, "run_times": {"this_property": ["Our DFT code, r²SCAN+rVV10 single point with density of states (8 atoms, 5×5×5 k-mesh, 10×10×10 k-mesh for the density of states): 60 s on 16 vCPUs (Intel Xeon)."]}}